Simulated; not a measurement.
{"formula": "C14H28Eu2N4O24", "space_group": "P-1", "property": "magnetic ground state among collinear orders", "method": {"name": "r²SCAN+rVV10", "program": "dft", "known_error": "On compounds whose moments are Eu's in our tests, it told rightly whether a magnet has a net moment or is an antiferromagnet in 40 of 65, gave a net moment to 25 of the 51 antiferromagnets, and gave moments to all 6 that have no magnetic order. Its competing phases and elements may have used any of our builds. Put on one zero, their energies agreed within 0.13 meV per atom in nine of ten, but about one magnetic run in fifty ended in another state."}, "notes": ["The formula unit of a net moment is EuC₇O₁₂N₂H₁₄.", "The moments are spins alone, and a site's is that within a sphere whose radius is about 0.4 of its atom's shortest bond.", "r²SCAN puts Eu's filled 4f levels too high, which narrows the gap of a compound of divalent Eu or closes it, and its volume can be 5% too small. It also binds trivalent Eu too weakly, by about 0.6 eV for each Eu atom beyond its usual error, in our test against measurement.", "Beside the open 4f shell of trivalent Ce, Eu or Yb, the gap in r²SCAN+rVV10 usually opens at the 4f levels, and was 4 to 8 times too narrow in our tests on five oxides."], "caution": "Some of these results are doubtful; see the notes after them.", "structure": {"cell": {"a": 5.982, "b": 9.302, "c": 13.443, "alpha": 67.9, "beta": 80.92, "gamma": 76.39}, "sites": [["N", "2i", 0.0557, 0.1465, 0.4423], ["N", "2i", 0.4029, 0.4641, 0.105], ["H", "2i", 0.0234, 0.9954, 0.1262], ["H", "2i", 0.1006, 0.2283, 0.1474], ["H", "2i", 0.011, 0.1766, 0.812], ["H", "2i", 0.3057, 0.1271, 0.2167], ["H", "2i", 0.3112, 0.7153, 0.8533], ["H", "2i", 0.3385, 0.0715, 0.5324], ["H", "2i", 0.405, 0.8429, 0.3399], ["H", "2i", 0.3856, 0.6491, 0.325], ["H", "2i", 0.5155, 1.0614, 0.8403], ["H", "2i", 0.3766, 0.1746, 0.9587], ["H", "2i", 0.4624, 0.7423, 0.1383], ["H", "2i", 0.6752, 0.9687, 0.2121], ["H", "2i", 0.4323, 0.4696, 0.7204], ["H", "2i", 0.494, 0.7082, 0.4436], ["Eu", "2i", 0.1645, 0.4052, 0.296], ["C", "2i", 0.0655, 0.6711, 0.0521], ["C", "2i", 0.1048, 0.4431, 0.5293], ["C", "2i", 0.1323, 0.8919, 0.5746], ["C", "2i", 0.1876, 0.0398, 0.5174], ["C", "2i", 0.2964, 0.5815, 0.0237], ["C", "2i", 0.2873, 0.7631, 0.6526], ["C", "2i", 0.395, 0.6178, 0.9185], ["O", "2i", -0.001, 0.3673, 0.8487], ["O", "2i", 0.0302, 0.0743, 0.8047], ["O", "2i", 0.0478, 0.2254, 0.0219], ["O", "2i", 0.1117, 0.424, 0.6258], ["O", "2i", 0.1664, 0.2114, 0.2138], ["O", "2i", 0.2167, 0.6347, 0.701], ["O", "2i", 0.2548, 0.378, 0.4745], ["O", "2i", 0.3586, 0.7539, 0.4018], ["O", "2i", 0.4113, 0.595, 0.271], ["O", "2i", 0.5067, 0.976, 0.2165], ["O", "2i", 0.4782, 0.7871, 0.663], ["O", "2i", 0.4669, 0.8382, 0.0748]], "relaxed_in": "r²SCAN+rVV10", "starting_structure": "a measured one from the Crystallography Open Database"}, "values": {"magnetic_order": "antiferromagnetic", "kind_of_order_is_decided_in_this_method": false, "net_moment_μB_per_formula_unit": 0.0, "site_moments_μB": {"Eu": [5.97, -5.97]}, "list_of_orders": [{"order": "the ground state's order (spins opposed in none of the Eu–Eu pairs at 5.98 Å, all at 6.27 Å and all at 7.95 Å)", "energy_meV_per_magnetic_atom": -0.2}, {"order": "spins opposed in none of the Eu–Eu pairs at 5.98 Å, all at 6.27 Å and half at 7.95 Å", "energy_meV_per_magnetic_atom": -0.2}, {"order": "spins opposed in none of the Eu–Eu pairs at 5.98 Å, all at 6.27 Å and none at 7.95 Å", "energy_meV_per_magnetic_atom": -0.2}, {"order": "spins opposed in none of the Eu–Eu pairs at 5.98 Å, none at 6.27 Å and half at 7.95 Å", "energy_meV_per_magnetic_atom": 0.0}, {"order": "spins opposed in all of the Eu–Eu pairs at 5.98 Å, all at 6.27 Å and half at 7.95 Å", "energy_meV_per_magnetic_atom": 0.0}, {"order": "parallel spins", "energy_meV_per_magnetic_atom": 0}]}, "ground_state": {"method": "r²SCAN+rVV10", "program": "dft", "energy_above_hull_meV_per_atom": 112}, "notes_on_the_results": {"notes": ["By their coarse meshes of k-points, the list's energies can be several meV off.", "The lowest orders that were compared lie within 1 meV per magnetic atom of each other, so in this method the crystal would order only below about 10 K, if at all, unless other pairs of spins couple more strongly.", "The crystal's relaxation moved far from the starting structure.", "Its volume ends 8% smaller and its cell's b ends 7% shorter than in the measured structure from which it began.", "Its Eu has a moment of about 6 μB, which marks it as trivalent, or nearly so. The real trivalent ion has no moment in its ground state, since its orbital moment, which is left out here, cancels its spin. r²SCAN+rVV10 also puts its one empty majority-spin 4f level at or just above the Fermi level, which closes any real gap or makes it far too narrow.", "The magnetic order is undecided, since the lowest states are too close to rank with confidence. One of them has a net moment of 6.0 μB per formula unit, and the values are for another. Spins are parallel out to 5.98 Å, and opposed in all of the Eu–Eu pairs at 6.27 Å and in all at 7.95 Å. The spins form alternating (001) layers, 5.1 to 7.4 Å apart.", "This is the lowest state found from 21 collinear starts. The list's distances and energies, per Eu, are from rougher runs with fewer k-points, on the structure relaxed from parallel spins. With the full k-points, and relaxed only where that promised a gain, this state lies 0.2 meV per Eu below parallel spins. Relaxing this order promised next to no gain, so its structure is the one to which the parallel start relaxed. The gap depends on the order: in r²SCAN+rVV10 and on the same k-points, another state, with a net moment of 6.0 μB per formula unit, has a gap that is 0.06 eV narrower. The list leaves out further states, from 0.0 up."]}}